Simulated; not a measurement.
{"formula": "Fe2GeO4", "space_group": "R3m", "property": "relaxed structure and ground state", "method": {"name": "PBE", "program": "dft", "in_general": "The crystal is relaxed with density functional theory in a plane-wave PAW code, using PBE, a GGA functional, with spin. DFT starts from a learned potential's guess (PET-MAD or PET-OMat) where that lies near the starting structure, and from the starting structure too where the guess goes far. A few collinear magnetic orders are tried wherever a moment survives, and the relaxation keeps the starting symmetry unless such an order lowers it. All this is at 0 K, for perfectly ordered crystals, without zero-point energy, spin–orbit coupling, a Hubbard U or long-range dispersion forces.", "caveats": ["The ground state's runs didn't search the filling of the open d or f shell, so a state of lower energy, perhaps with a gap, may have been missed."]}, "notes": ["The Fe ions lie on a symmetry axis with their d level partly filled, and no run started from a Jahn–Teller distortion that alternates from ion to ion. So PBE could have missed a gap that needs such a distortion, or an order of the orbitals or charges."], "structure": {"cell": {"a": 6.023, "c": 14.419}, "sites": [["Fe", "3a", 0, 0, 0], ["Fe", "9b", 0.165, 0.835, 0.855], ["Ge", "3a", 0, 0, 0.397], ["Ge", "3a", 0, 0, 0.6453], ["O", "3a", 0, 0, 0.2702], ["O", "3a", 0, 0, 0.7697], ["O", "9b", 0.1593, 0.8407, 0.5997], ["O", "9b", 0.1663, 0.8337, 0.0989]], "relaxed_in": "PBE", "starting_structure": "a measured one from the Crystallography Open Database", "before_relaxation": {"space_group": "Fd-3m", "origin_choice": 2, "cell": {"a": 8.413}, "sites": [["Fe", "16c", 0, 0, 0], ["Ge", "8b", 0.375, 0.375, 0.375], ["O", "32e", 0.2534, 0.2534, 0.2534]]}}, "values": {"volume_Å3_per_atom": 10.78, "density_g_per_cm3": 5.46, "formation_energy_eV_per_atom": -1.23, "band_gap_eV": 0.0, "magnetic_order": "antiferromagnetic", "net_spin_moment_μB_per_formula_unit": 0.0, "largest_atomic_spin_moment_μB": 3.38}, "measured": ["The calculation began from the structure of COD 9009520 (Welch et al., Mineralogical Magazine, 2001, doi:10.1180/002646101300119529)."], "notes_on_the_results": {"notes": ["Relaxed Fe₂GeO₄: space group R3m, 14 atoms in the primitive cell, 10.78 Å³ per atom, 5.46 g/cm³", "The crystal began in space group Fd-3m with 14 atoms in the primitive cell, and lost some of that symmetry.", "Neighbours: Fe1 has 6 O (3 at 2.06 and 3 at 2.25 Å) and 3 Fe at 2.71 Å [FeO₆ octahedron, angles 84 to 100°]. Fe2 has 6 O (2 at 2.10, 2 at 2.12 and 2 at 2.17 Å) and 1 Fe at 2.71 Å [FeO₆ octahedron, angles 88 to 97°]. Ge1 has 4 O (3 at 1.81 and 1 at 1.83 Å) [GeO₄ tetrahedron, angles 106 to 112°]. Ge2 has 4 O at 1.79 Å [GeO₄ tetrahedron]. O1, O2, O3 and O4 have 1 Ge at 1.79 to 1.83 Å and 3 Fe at 2.06 to 2.25 Å. The shortest Fe–Ge distance is 3.48 Å and Ge–Ge 3.58 Å.", "Formation energy: −1.230 eV per atom, from ferromagnetic bcc Fe (space group Im-3m), Ge (space group Fd-3m) and O₂ molecules.", "Magnetism: undecided, since the lowest states are too close to rank with confidence. One has a net moment of 8.0 μB per formula unit, and the results here are for another, which is antiferromagnetic, with no net moment. Spins are parallel out to 3.04 Å, and opposed in all of the Fe1–Fe2 pairs at 3.23 Å. The spins form (001) layers 2.1 to 2.7 Å apart, two up and two down. In the usual cubic axes of the undistorted crystal, they are (111) layers. The moments within atomic spheres, whose radii are about 0.4 of each atom's shortest bond and so grow with it, are Fe2 ±3.38, Fe1 ±3.28, O3 ±0.14, O4 ±0.05, O2 ±0.13, O1 ±0.13 μB.", "This is the lowest state found from six collinear starts. On the structure relaxed from parallel spins, rougher runs with fewer k-points give the states these energies in meV per Fe, by the share of Fe–Fe pairs that are opposed: parallel, 0; this order (1/4 at 2.99 Å and half at 5.18 Å), +46; 1/3 at 2.99 Å and 2/3 at 5.18 Å, +61; 2/3 at 2.99 Å and 1/3 at 5.18 Å, +107. With each relaxed and with the full k-points, this state lies 2.3 meV per Fe below parallel spins. The list leaves out further states, from +138 up.", "This order ends lower than in the list, after a relaxation that strains the crystal by up to 1.5% and shifts atoms by up to 0.25 Å.", "Band gap (PBE): none, so it is a metal. The density of states at the Fermi level, averaged over about 0.1 eV, is 0.35 per eV per atom."]}, "run_times": {"this_calculation": ["PBE single point, 11 runs: from 5 s (14 atoms, 5×5×5 k-mesh, light settings) to 26 s (28 atoms, 64 k-points, spin-polarised, light settings) on 4 vCPUs (Intel Xeon), summing to 2.6 min.", "PBE single point (28 atoms, 432 k-points, spin-polarised): 35 s on 16 vCPUs (Intel Xeon).", "PBE relaxation, 2 runs (spin-polarised): 8 s (14 atoms, 7×7×7 k-mesh, 6 steps) and 91 s (28 atoms, 196 k-points, 12 steps) on 16 vCPUs (Intel Xeon).", "PBE relaxation (14 atoms, 7×7×7 k-mesh, 8 steps): 10 s on 4 vCPUs (Intel Xeon).", "PBE single point with band energies (28 atoms, 432 k-points, bands at 98 k-points, spin-polarised): 2.9 min on 16 vCPUs (Intel Xeon).", "Together these used 92 vCPU-minutes."]}}